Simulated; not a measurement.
{"formula": "Ba5Zn4", "space_group": "C2/m", "property": "magnetic ground state among collinear orders", "method": {"name": "r²SCAN", "program": "dft", "known_error": "On metals with no moment on V to Ni or in an f shell in our tests, it told rightly whether a magnet has a net moment or is an antiferromagnet in 4 of 7, gave moments to 7 of 18 that have no magnetic order, and made weak magnets' moments several times too large. Its competing phases and elements may have used any of our builds. Put on one zero, their energies agreed within 0.13 meV per atom in nine of ten, but about one magnetic run in fifty ended in another state."}, "notes": ["The moments are spins alone, and a site's is that within a sphere whose radius is about 0.4 of its atom's shortest bond.", "A label such as Ba3 counts that element's sites, in the structure's order."], "caution": "Some of these results are doubtful; see the notes after them.", "structure": {"cell": {"a": 10.648, "b": 5.539, "c": 11.696, "beta": 108.15}, "sites": [["Ba", "2a", 0, 0, 0], ["Ba", "4i", 0.1227, 0, 0.3997], ["Ba", "4i", 0.2638, 0, 0.8178], ["Zn", "4i", 0.4364, 0, 0.3889], ["Zn", "4i", 0.4119, 0, 0.1674]], "relaxed_in": "r²SCAN", "starting_structure": "a calculated one from the Alexandria database"}, "values": {"magnetic_order": "antiferromagnetic", "kind_of_order_is_decided_in_this_method": true, "net_moment_μB_per_formula_unit": 0.0, "site_moments_μB": {"Ba3": [0.01, -0.01], "Zn1": [0.05, -0.05], "Zn2": [0.05, -0.05]}, "list_of_orders": [{"order": "spins opposed in all of the Zn1–Zn2 pairs at 2.50 Å, all of the Ba2–Zn1 pairs at 3.44 Å, all of the Ba3–Zn2 pairs at 3.44 Å and none of the Ba2–Ba2 pairs at 4.11 Å", "energy_meV_per_magnetic_atom": -10.6}, {"order": "spins opposed in all of the Zn1–Zn2 pairs at 2.50 Å and all of the Ba3–Zn2 pairs at 3.44 Å", "energy_meV_per_magnetic_atom": -8.8}, {"order": "spins opposed in all of the Zn1–Zn2 pairs at 2.50 Å, half of the Ba1–Zn2 pairs at 3.63 Å and half of the Ba1–Ba1 pairs at 6.12 Å", "energy_meV_per_magnetic_atom": -1.9}, {"order": "parallel spins", "energy_meV_per_magnetic_atom": 0}]}, "ground_state": {"method": "r²SCAN", "program": "dft", "energy_above_hull_meV_per_atom": null}, "notes_on_the_results": {"notes": ["By their coarse meshes of k-points, the list's energies can be several meV off.", "Spins are opposed in all of the Zn1–Zn2 pairs at 2.52 Å and in all of the Zn1–Zn1 pairs at 2.53 Å. Each spin is spread over several atoms or lies between them. The spin density's absolute value adds up to 3.29 μB per formula unit, and the moments within atomic spheres, without their signs, to 0.25. The state that counts as parallel spins has a net moment of 0.57 μB per formula unit, though part of that state's own spin density is opposed, so that its absolute value adds up to 1.36. DFT often gives a metal weak moments that the real one lacks, so this one's may not be real.", "This is the lowest state found from 16 collinear starts. The list's distances and energies, per Zn, are from rougher runs with fewer k-points, on the structure relaxed from parallel spins. The order that ends lowest has all of Zn1–Zn2 at 2.50 Å opposed. With the two compared states relaxed and with the full k-points, this state lies 30 meV per Zn below parallel spins. Most of the moment lies outside the spheres of the atoms that count as magnetic, so these energies aren't couplings between those atoms' spins. The list leaves out the starts that lost their opposed spins, or that were compared only on other k-points, and some higher states. With the full k-points, the start that is lowest in the list ends 14.1 meV per Zn above this order, before either is relaxed.", "In its magnetic order, a distortion strains the crystal by up to 0.6% and shifts atoms by up to 0.03 Å, which is averaged out in the structure that is given."]}}